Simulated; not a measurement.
{"series": "Crystals of Al with 1 ligand bound by 1 H, 2 ligands bound by 2 N", "what_changes": "the ligands, or the crystal's form", "about": "These values are gathered from the members' own records, and the series may have further members that aren't given here. A pair of members is compared in the methods that have both. The methods disagree on it if two put it in opposite orders, each by more than any stated margin, and it's otherwise too close to tell if one is within that margin. Signs are counted likewise. A percentage is null where the mean size is within the margin. Agreement between methods doesn't show that they're right.", "quantities": [{"quantity": "the static energy of sublimation, in kJ/mol", "methods_and_checks": ["Plane-wave PAW DFT in VASP 6.6.1, at 520 eV, without spin–orbit coupling. rev-vdW-DF2 relaxed the crystal, with its cell and in its starting symmetry unless a mode at Γ proved clearly unstable, and the free molecule. r²SCAN-D4, r²SCAN+rVV10 and, in all but the dearest crystals, PBE0-D4 are single points on those structures. The compound is taken to stay this crystal and to evaporate whole: melting, other crystal forms, the loss of a ligand and decomposition weren't calculated, so a value doesn't show that it can be sublimed. In a check against measurements, rev-vdW-DF2 met our marks for enthalpies and temperatures, but missed our mark for changes between like compounds. They're mostly halides, carbonyls, cyclopentadienyls and β-diketonates, with no amide or alkoxide. Some vibrations, single points and gases' shapes were redone after its first scores. On 69 measured crystals the enthalpy's mean error was 13% in rev-vdW-DF2, 13% in r²SCAN-D4, 19% in r²SCAN+rVV10 and 11% in PBE0-D4, with biases of +8%, +3%, +17% and +3%. Part of that is the measurements', as two of one compound differ by 13% on average, in the 39 that have several. In rev-vdW-DF2 the change between 92 like pairs was off by 14 kJ/mol (81% of its mean size), with the right sign in 40 of the 53 changes of 10 kJ/mol or more. On 29, the kelvins at which a measured pressure is reached were off by 8%, 12%, 8% and 12%, in that order of methods, and the pressures by a mean 1.0, 1.6, 1.0 and 1.7 powers of ten. For the 16 metal-organics, hypothetical packings included, log10 of the calculated pressure over the measured one averaged +1.2, +1.9, +0.1 and +2.4, and 9 M(acac)3's entropies of sublimation were 12 to 20% too high, which r²SCAN+rVV10's high enthalpies offset. Hypothetical packings were off by 24% in 25 enthalpies and 15% in 6 temperatures, in rev-vdW-DF2. The worst temperature, ZrBr4's, was off by -44%."], "members": [{"member": "Al(C4H14BN2)2H (C4H14BN2 is CN(C)[BH2-]N(C)C) in Pnn2, COD 7106010", "rev-vdW-DF2": 110.1, "r²SCAN-D4": 96.0, "r²SCAN+rVV10": 108.6, "PBE0-D4": 93.1}, {"member": "Al(iPr-guan)2H (iPr-guan is CC(C)N=C(N(C)C)[N-]C(C)C) in P2_1/c, COD 4331914", "rev-vdW-DF2": 135.4, "r²SCAN-D4": 120.9, "r²SCAN+rVV10": 141.7, "PBE0-D4": 110.0}], "agreement": {"margin": 2.0, "all methods": {"on_each_member's_sign": {"agree": 2, "disagree": 0}, "on_each_pair's_order": {"agree": 1, "disagree": 0}}, "r²SCAN-D4 against rev-vdW-DF2": {"on_each_member's_sign": {"agree": 2, "disagree": 0}, "on_each_pair's_order": {"agree": 1, "disagree": 0}, "mean_difference": -14.3, "mean_absolute_difference_as_percent_of_the_mean_size": 11.6, "mean_absolute_difference_in_changes_between_members_as_percent_of_their_mean_size": 1.6}, "r²SCAN+rVV10 against rev-vdW-DF2": {"on_each_member's_sign": {"agree": 2, "disagree": 0}, "on_each_pair's_order": {"agree": 1, "disagree": 0}, "mean_difference": 2.4, "mean_absolute_difference_as_percent_of_the_mean_size": 3.2, "mean_absolute_difference_in_changes_between_members_as_percent_of_their_mean_size": 30.8}, "PBE0-D4 against rev-vdW-DF2": {"on_each_member's_sign": {"agree": 2, "disagree": 0}, "on_each_pair's_order": {"agree": 1, "disagree": 0}, "mean_difference": -21.2, "mean_absolute_difference_as_percent_of_the_mean_size": 17.3, "mean_absolute_difference_in_changes_between_members_as_percent_of_their_mean_size": 33.2}}}]}